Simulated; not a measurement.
{"reaction": "SeCl2 → SeCl + Cl", "what": "Loss of Cl from selenium dichloride as a radical, in the gas", "about": "Each species is calculated as one uncharged molecule in vacuum, in its lowest form found, whatever its form in a real solid, liquid or vapour. Molecules are chosen to fill series, and some have never been made.", "series": ["Loss of Cl from MCl2 as a radical, in the gas", "Loss of X from SeClX as a radical, in the gas", "Loss of X from SeX2 as a radical, in the gas", "Loss of Cl from SeClZ as a radical, in the gas"], "method": {"program": "The DFT code, in Gaussian basis sets, with all electrons and scalar relativity (X2C).", "structures": "Shapes, conformers and spins were searched with the learned potential OrbMol-v2. The lowest few of each spin were then relaxed in PBE0-D3(BJ), which also gave the harmonic vibrations. That used x2c-TZVPPall on C and H, and the energies' basis on other atoms.", "energies": "Single points on those structures, each with a search for lower electronic states, in x2c-TZVPPall (quadruple zeta from K on) with added diffuse functions, and with no counterpoise correction. Open shells are unrestricted, and so is a singlet where that lowers it. Each species has the spin that is lowest in ωB97M-V, which is the main method. ωB97M(2) is a double hybrid.", "CCSD(T)": "On restricted Hartree–Fock orbitals, in x2c-TZVPPall, plus MP2's change on going to x2c-QZVPPall with added diffuse functions. Hf to Hg instead have cc-pwCVTZ-PP and cc-pwCVQZ-PP, with core potentials. The valence is correlated, with any shells just under it, and the rest is frozen. It isn't extrapolated to a complete basis.", "thermal_terms": "An ideal gas at 1 bar, of rigid rotors with PBE0-D3(BJ)'s unscaled harmonic vibrations. The entropy of modes under about 100 cm⁻¹ is damped by Grimme's formula. Only one conformer counts, so entropies and free energies of floppy molecules are rough. All the methods share these terms, and the spin–orbit shift.", "charges_and_bond_orders": "Intrinsic charges and spin populations come from the DFT code's own form of intrinsic atomic orbitals, and bond orders are Wiberg–Mayer indices in similar orbitals.", "spin_orbit_coupling": "Only degenerate radicals' first-order lowering is counted, from their PBE0 orbitals, or for a free atom from the DFT code's built-in PBE atom."}, "check_against_measurements": "On 36 measured main-group bond enthalpies (nearly all to H, halogens or alkyls, and none of them to Ga or In), ωB97M-V is off by a mean of 10 kJ/mol (3.1%), and passes the marks that were set beforehand. Its changes between like molecules are 18% off, and 40 of the 40 clear ones have the right sign. The other methods' mean errors are PBE0-D3(BJ) 4.7% on 39, r²SCAN-D4 5.4% on 39, ωB97M(2) 3.3%, CCSD(T) 3.3% on 38. Cases that the two ωB97M functionals were probably fitted to don't count for those.", "check_of_the_search": "Of 139 random reactions that were searched again, with 2.5 times the effort and other random starts, 0 of 263 species and 2 of 32 saddles came out over 4 kJ/mol lower. The largest fall in a barrier was 41 kJ/mol (13%). The reaction enthalpies moved by a mean of 0.1 kJ/mol (0.04%). That leaves out 1 whose repeat hadn't ended.", "products_less_reactants": {"enthalpy_at_298_K_kJ_per_mol": {"ωB97M-V": 242.2, "PBE0-D3(BJ)": 247.7, "r²SCAN-D4": 247.5, "ωB97M(2)": 242.2, "CCSD(T)": 234.4}, "agreement": "The 5 values agree on its sign. They span 13 kJ/mol, or 6% of ωB97M-V's.", "its_parts_kJ_per_mol": {"ωB97M-V electronic energy": 257.1, "spin–orbit shift": -14.1, "PBE0-D3(BJ) zero-point energy": -3.3, "heating to 298 K": 2.6}, "PBE0-D3(BJ)_entropy_at_298_K_J_per_mol_K": 116, "ωB97M-V_Gibbs_energy_at_1_bar_kJ_per_mol": {"298 K": 208, "500 K": 184, "700 K": 160}, "D3(BJ)_dispersion's_part_of_PBE0's_value_kJ_per_mol": 4.9}, "the_broken_bond_in_PBE0-D3(BJ)": {"ligand": "Cl", "distances_Å": {"Se–Cl": 2.145}, "bond_order": 0.96, "relaxed_force_constant_N_per_m": 258, "ligand's_intrinsic_charge_e": -0.19, "ligand's_Bader_charge_e": -0.32, "electronic_energy_to_part_the_unrelaxed_fragments_kJ_per_mol": 263, "their_relaxation_afterwards_kJ_per_mol": {"the rest": -1, "the ligand": 0}}, "ceilings_on_the_rate": {"method": "A rough ceiling, as no path was searched: the equilibrium constant, times the rate at which the two products would rejoin if every collision of hard spheres 5 Å across did so, and at most kT/h. A barrier to rejoining, a change of spin or the need to line up makes the real rate lower, perhaps by powers of ten. It's the forward rate alone, in the high-pressure limit, so a small molecule at a reactor's pressure can be far slower, and a surface far faster. The rates aren't checked against measurements, and an error of 10 kJ/mol changes one 8-fold at 300 °C. The methods share their entropies, whose error can be tenfold too, and isn't in the spread.", "200 °C": {"log10_of_the_rate_per_s": {"ωB97M-V": -10.8, "PBE0-D3(BJ)": -11.4, "r²SCAN-D4": -11.4, "ωB97M(2)": -10.8, "CCSD(T)": -9.9}, "spread_across_methods_in_powers_of_ten": 1.5, "in_ωB97M-V": {"set_by": "the products' parting", "ΔH_kJ_per_mol": 243, "log10_of_the_prefactor_of_exp(−ΔH/RT)_per_s": 16.0}}, "300 °C": {"log10_of_the_rate_per_s": {"ωB97M-V": -6.2, "PBE0-D3(BJ)": -6.7, "r²SCAN-D4": -6.6, "ωB97M(2)": -6.2, "CCSD(T)": -5.4}, "spread_across_methods_in_powers_of_ten": 1.2, "in_ωB97M-V": {"set_by": "the products' parting", "ΔH_kJ_per_mol": 243, "log10_of_the_prefactor_of_exp(−ΔH/RT)_per_s": 16.0}}, "400 °C": {"log10_of_the_rate_per_s": {"ωB97M-V": -2.9, "PBE0-D3(BJ)": -3.3, "r²SCAN-D4": -3.3, "ωB97M(2)": -2.9, "CCSD(T)": -2.3}, "spread_across_methods_in_powers_of_ten": 1.0, "in_ωB97M-V": {"set_by": "the products' parting", "ΔH_kJ_per_mol": 244, "log10_of_the_prefactor_of_exp(−ΔH/RT)_per_s": 16.0}}}, "species": [{"species": "SeCl2", "name": "selenium dichloride", "formula": "Cl2Se", "spin": "singlet", "starts_relaxed": {"by the learned potential": 8, "by DFT, until clearly higher": 3}, "in_PBE0-D3(BJ)": {"bonds_to_the_centre": [{"ligand": "Cl", "count": 2, "distances_Å": {"Se–Cl": 2.145}, "bond_order": 0.96, "relaxed_force_constant_N_per_m": 258, "ligand's_intrinsic_charge_e": -0.19}], "angles_degrees": {"Cl–Se–Cl": [102]}, "centre's_charge_e": {"intrinsic": 0.38, "Bader": 0.64}, "dipole_moment_D": 1.07, "highest_filled_level_eV": -7.01, "orbital_gap_eV": 4.31, "zero_point_energy_kJ_per_mol": 6.0, "entropy_at_298_K_J_per_mol_K": 295, "strongest_harmonic_infrared_bands_[cm⁻¹,km/mol]": [[161, 1], [414, 53], [436, 9]], "atoms_Å": "Se 0.000 0.000 0.000; Cl -0.022 -1.979 0.828; Cl 2.096 0.456 0.025"}}, {"species": "SeCl", "name": "selenium monochloride", "formula": "ClSe", "spin": "doublet", "⟨S²⟩_in_ωB97M-V": 0.753, "starts_relaxed": {"by the learned potential": 8, "by DFT, until clearly higher": 1}, "in_PBE0-D3(BJ)": {"bonds_to_the_centre": [{"ligand": "Cl", "count": 1, "distances_Å": {"Se–Cl": 2.117}, "bond_order": 1.16, "relaxed_force_constant_N_per_m": 298, "ligand's_intrinsic_charge_e": -0.13}], "centre's_charge_e": {"intrinsic": 0.13, "Bader": 0.3}, "centre's_intrinsic_spin_population": 0.89, "dipole_moment_D": 0.67, "highest_filled_level_eV": -6.81, "orbital_gap_eV": 2.36, "zero_point_energy_kJ_per_mol": 2.7, "entropy_at_298_K_J_per_mol_K": 245, "strongest_harmonic_infrared_bands_[cm⁻¹,km/mol]": [[455, 21]], "atoms_Å": "Se 0.000 0.000 0.000; Cl -0.009 -1.930 0.871"}}, {"species": "Cl", "name": "chlorine atom", "formula": "Cl", "smiles": "[Cl]", "spin": "doublet", "⟨S²⟩_in_ωB97M-V": 0.752}], "run_times": ["search over shapes, conformers and spins, with the learned potential OrbMol-v2, 2 runs (2 to 3 atoms): 10 to 14 s each on 4 vCPUs (AMD EPYC).", "PBE0-D3(BJ) relaxations and vibrations, in the DFT code, 3 runs (1 to 3 atoms): 5 to 72 s each on 4 vCPUs (AMD EPYC, Intel Xeon).", "single points in four functionals, with PBE0's charges and bond orders, in the DFT code, 3 runs (1 to 3 atoms): 7 to 53 s each on 4 vCPUs (AMD EPYC, Intel Xeon).", "CCSD(T) in a triple-zeta basis, and MP2 in a quadruple-zeta one, in the DFT code, 3 runs (1 to 3 atoms): 4 to 16 s each on 4 vCPUs (AMD EPYC).", "PBE0-D3(BJ) single points of the two unrelaxed fragments, in the DFT code (2 atoms): 9 s on 4 vCPUs (AMD EPYC)."]}